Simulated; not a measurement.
{"material": "amorphous B₄₉N₂₇Si₁₈C₆ at 2.467 g/cm³", "nominal_atomic_percent": {"B": 49.0, "C": 6.0, "N": 27.0, "Si": 18.0}, "how_its_cells_were_made": "Learned potentials (NEPs) cooled 6 melts of about 100 atoms (starting temperature 3500 to 4000 K) at 7.6 to 30 K/ps, at the stated density. Of several coolings of each, the amorphous one of lowest energy was annealed by the learned potential PET-MAD. The amorphous ones were 5 from NEP89. VASP, in r²SCAN+rVV10 without spin, then relaxed each glass's atoms at 0 K. Springs hindered gas molecules from forming while it was hot. The density is an input. So fast a quench leaves far more dangling bonds than a real film has, and the composition may really crystallise or unmix.", "remarks": ["Some of these results are doubtful; see the notes after them."], "cell": "Number 4 of 5. One cell's values scatter about the glass's.", "atoms_in_the_cell": {"B": 49, "C": 6, "N": 27, "Si": 18}, "structure": {"method": "A learned potential's quench, last relaxed in r²SCAN+rVV10 by our DFT code.", "cubic_cell_side_angstrom": 10.0, "positions_angstrom": {"B": [[9.65, 0.64, 9.83], [4.78, 2.3, 5.79], [9.42, 9.15, 6.96], [9.18, 4.61, 4.8], [1.91, 9.31, 6.44], [9.31, 9.82, 5.32], [6.52, 7.07, 3.76], [3.33, 1.72, 6.06], [1.83, 0.99, 6.26], [3.94, 4.09, 1.09], [7.85, 3.95, 5.68], [5.36, 9.24, 7.42], [7.58, 3.64, 7.43], [4.77, 3.89, 5.27], [0.48, 1.58, 7.22], [4.67, 3.52, 7.06], [4.85, 8.69, 3.89], [8.68, 3.91, 8.79], [0.84, 9.54, 0.34], [0.03, 5.87, 5.73], [3.26, 3.12, 5.05], [7.92, 2.95, 2.78], [8.06, 8.95, 3.25], [9.85, 3.4, 0.16], [9.1, 0.91, 6.66], [0.57, 8.57, 5.79], [5.99, 4.48, 7.87], [4.01, 4.83, 9.62], [3.49, 8.89, 0.2], [1.15, 9.94, 4.93], [6.98, 5.15, 6.6], [1.27, 7.02, 3.8], [0.0, 3.01, 4.35], [0.78, 4.62, 4.38], [7.43, 1.35, 9.58], [3.18, 0.23, 7.0], [5.24, 5.12, 6.36], [8.11, 2.87, 0.24], [0.35, 1.5, 5.49], [1.81, 7.83, 1.48], [1.62, 9.62, 3.36], [1.73, 3.15, 4.53], [7.47, 7.31, 1.35], [5.37, 2.57, 2.41], [9.61, 8.86, 1.35], [6.33, 4.79, 5.01], [4.24, 0.34, 2.07], [6.13, 2.73, 7.82], [6.8, 9.06, 5.41]], "C": [[6.12, 1.76, 8.97], [5.59, 5.2, 9.23], [9.05, 5.49, 8.7], [5.73, 7.95, 4.83], [8.65, 8.15, 7.7], [9.55, 1.97, 0.64]], "N": [[4.21, 1.72, 2.61], [4.23, 0.11, 0.64], [0.11, 4.58, 1.05], [9.17, 2.38, 3.32], [8.03, 9.33, 4.66], [1.52, 8.17, 2.9], [2.06, 8.9, 0.47], [6.58, 5.65, 3.83], [6.71, 7.83, 0.11], [5.28, 3.72, 1.58], [5.43, 7.8, 7.6], [6.35, 9.84, 6.55], [4.15, 9.27, 2.99], [9.02, 9.63, 2.4], [7.28, 7.83, 2.76], [2.69, 3.74, 1.8], [0.88, 7.13, 5.28], [6.65, 2.25, 3.06], [8.97, 7.67, 0.79], [4.2, 0.01, 7.98], [1.87, 6.5, 0.96], [7.65, 5.71, 1.37], [1.89, 6.54, 7.96], [8.27, 0.21, 9.57], [1.54, 0.88, 2.5], [1.29, 5.65, 3.41], [3.97, 7.63, 9.78]], "Si": [[2.38, 7.38, 6.52], [6.49, 2.58, 4.75], [4.78, 7.02, 6.2], [2.83, 6.36, 9.49], [9.19, 5.92, 0.43], [2.6, 2.3, 2.78], [0.62, 5.36, 7.66], [5.49, 7.08, 9.21], [7.19, 1.42, 6.68], [0.96, 3.09, 8.39], [8.05, 8.51, 9.32], [7.96, 4.98, 3.02], [9.82, 1.19, 2.3], [8.43, 6.43, 7.22], [1.56, 5.05, 1.82], [3.31, 3.22, 8.65], [4.41, 1.17, 9.3], [6.6, 4.38, 0.62]]}}, "density": {"method": "It's an input.", "g_per_cm3": 2.47}, "pressure": {"method": "The static pressure at that density, in r²SCAN+rVV10 by our DFT code.", "known_error": "It was within 1.5 GPa of VASP's in 19 films. It depends on the quench, and isn't a prediction of a deposited film's stress.", "gpa": -0.4}, "thermal_conductivity": {"method": "Calculated by the harmonic theory of Allen and Feldman, in r²SCAN+rVV10 without spin, by our plane-wave PAW DFT code. That relaxed the cell's atoms again at its volume, to 0.003 eV/Å, and found its force constants by perturbation theory, at 500 eV and the k-point (¼, ¼, ¼). They were interpolated to 4×4×4 wavevectors. The long-ranged forces of the Born charges are left out in this cell, where the filled and empty levels at that k-point, which may be a defect's, lie within 0.5 eV, and the levels there are smeared by 0.05 eV. A mode's diffusivity sums its couplings to the others by the heat flux, and we gave that sum's delta function a Gaussian's standard deviation of 2 meV, which is four spacings of the lower half of the modes. The modes have Bose–Einstein statistics, and the structure is frozen at every temperature. Anharmonicity, the long free paths of sound waves, any electrons' heat and a film's interfaces are left out.", "known_error": "It failed its check, and can read far too low. For 17 films of silicon nitride, silicon and carbon at room temperature, it gave a median 0.7 of the measured value, and 0.4 to 1.0 for eight in ten. It told them apart no better than one constant does. Hydrogenated silicon came out at a third of the measured value, and a bulk diamond-like carbon at under a tenth. Three carbon films read 0.8 to 1.5 at room temperature, and 0.4 to 0.9 at 100 K.", "cautions": ["Some of these results are doubtful; see the notes after them."], "at_300_k_w_per_m_k": 1.21, "along_x_y_and_z_at_300_k_w_per_m_k": [1.24, 1.31, 1.08], "by_temperature_w_per_m_k": {"100 K": 0.44, "150 K": 0.716, "200 K": 0.931, "250 K": 1.09, "300 K": 1.21, "400 K": 1.36, "500 K": 1.45, "600 K": 1.51}, "notes_on_the_results": {"cautions": ["In this cell, halving or doubling the Gaussian changes the value at 100 K by 17%."]}}, "notes_on_the_results": {"remarks": ["1 of the 6 melts ended with crystallites or stacked layers, and is left out."]}, "run_times": ["r²SCAN+rVV10 relaxation, perturbation theory and Allen–Feldman sums in our DFT code (100 atoms): 388 s on 16 vCPUs (AMD EPYC)."]}